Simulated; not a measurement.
{"formula": "Nb2RhPt6", "space_group": "C2/m", "property": "optical response and colour of a metal", "method": {"name": "r²SCAN", "program": "dft", "known_error": "In our tests on 21 metals, its reflectance near 633 nm missed the measured one by 4 percentage points in the median, but by 19 to 28 in copper, TiN and AuAl₂, and in an earlier test by 38 in VN."}, "notes": ["The spectrum is that of independent particles, without local fields or spin–orbit coupling. The free electrons' damping isn't calculated, but taken as 0.1 eV. The transitions between bands are smeared by 0.1 eV, and their lifetimes, which would smooth peaks and dips, are left out.", "A reflectance is a flat surface's at normal incidence, and the colour is that of its mirror reflection in daylight. They and ε are means over polarisations. The film is free-standing and has that mean ε, and the sunlight is AM1.5G. The sphere is far smaller than the wavelength, and a value for a range is a mean over photon energy. The dip is the lowest clear local minimum from 390 to 750 nm, and its place is only rough.", "The lowest plasmon is taken as the first energy at which ε₁ rises through zero with an ε₂ under 2, or under 5 if that zero is sharp."], "structure": {"cell": {"a": 11.994, "b": 3.897, "c": 6.286, "beta": 108.4}, "sites": [["Nb", "4i", 0.4411, 0, 0.6797], ["Rh", "2a", 0, 0, 0], ["Pt", "4i", 0.1023, 0, 0.6662], ["Pt", "4i", 0.2188, 0, 0.3384], ["Pt", "4i", 0.3353, 0, 0.9952]], "relaxed_in": "r²SCAN", "starting_structure": "a calculated one from the Alexandria database"}, "values": {"unscreened_plasma_energy_of_free_electrons_eV": 3.27, "least_unscreened_plasma_energy_over_polarisations_eV": 2.96, "polarisation_of_plasmon_and_onset": "in the direction in which the crystal conducts best", "lowest_plasmon_eV": null, "interband_onset_eV": null, "reflectance_percent": {"450 nm": 63, "550 nm": 58, "633 nm": 60, "650 nm": 61}, "permittivity_at_633_nm": {"ε1": 2.2, "ε2": 32}, "dip_in_reflectance": {"wavelength_nm": 550, "reflectance_percent": 58}, "interband_ε2": {"0.5 eV": 77, "0.75 eV": 66, "1 eV": 56, "1.25 eV": 58, "1.5 eV": 43, "2 eV": 32, "3 eV": 28, "5 eV": 8.7}, "colour_CIELAB": {"L*": 81, "a*": 2, "b*": -3, "C*": 4}, "sunlight_absorbed_by_an_opaque_piece_percent": 36, "daylight_through_a_10_nm_film_percent": 14, "width_of_hyperbolic_range_eV": 0.0, "absorption_of_a_small_sphere_in_water_um2_per_um3": {"400 to 700 nm": 8.2, "700 to 1350 nm": 2.9}, "mean_interband_ε2_from_800_to_2500_nm": 59}, "ground_state": {"method": "r²SCAN", "program": "dft", "energy_above_hull_meV_per_atom": 37, "magnetic_order": "none"}, "notes_on_the_results": {"notes": ["The free electrons' plasma energy is 3.27 eV (3.5 along b, 3.4 at 16° from a and 3.0 at 34° from c). The plasmon is given for light polarised in the direction in which the crystal conducts best. That polarisation's ε₁ first rises through zero at 0.50 eV, but with an ε₂ of 80 that is too damped to count as a plasmon. That polarisation has no plasmon up to 24 eV.", "For light polarised in the direction in which the crystal conducts best, the ε₂ of the transitions between bands is already over 1 at 0.3 eV, the lowest energy that is looked at, so no onset is given.", "At 633 nm, by axis, ε is −5.8 + 31i at 35° from a, 5.3 + 34i along b and 7.1 + 32i at 53° from c. Depending on the polarisation, the reflectance runs from 59 to 63%, a contrast of 4 points.", "The absorption of a small sphere of it in water has no strong, clear peak between 0.5 and 5 eV, but rises to 57 μm² per μm³ by 5 eV. The sphere's plasmon needs ε₁ near −3.5 and a small ε₂.", "From 1.20 eV to 2.82 eV, ε₁ is negative for one polarisation and positive for another, and that is the widest of several such stretches. But to count as hyperbolic it has to be larger in size than ε₂ in both, and no such range is 0.05 eV wide. Within that stretch it comes nearest at 2.58 eV, where ε is −8.1 + 31i at 5° from c and 10 + 38i nearly perpendicular to the bc plane."]}, "run_times": {"this_property": ["r²SCAN single point with independent-particle optics (9 atoms, 432 k-points, 165 bands, k·p interpolation between the k-points): 3.3 min on 4 vCPUs (AMD EPYC)."]}}